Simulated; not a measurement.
{"formula": "Nb2PtAl", "space_group": "P4/mmm", "property": "orbital make-up of the electronic states", "method": {"name": "r²SCAN, with Löwdin's projections of the states", "program": "our DFT code", "known_error": "In our tests on 61 crystals, our DFT code and VASP agreed within 0.05 eV on a centre and 1 point on a share nine times in ten, but another choice of orbitals often changes a share by 10 to 60% of itself, and typically moves a centre by 0.1 eV, or by 0.3 for an early metal's d and 0.7 for a metal's p."}, "notes": ["Our DFT code projects the states on free atoms' orbitals, made orthogonal by Löwdin's method, and our own script averages over energy, so counts and shares are approximate.", "A shell's centre is the mean energy of the middle 80% of its filled states, over all its element's atoms, and its marks are the means around their 10% and 90% points. Its count includes its share of the bonds, so a formally empty shell has one too.", "Energies are from the Fermi level, and states are counted down to −12 eV, or −17 for Nb 4d and Al 3p. A shell may have gaps between its marks, so its centre is a mean and needn't be a level. Weight in a distant band can pull a mark far out, and the centre too.", "Densities of states are of both spins, and are converged to about 5%, except beside narrow peaks and in dips. Those at the Fermi level are averaged over about 0.1 eV, so beside a steep edge they take in its tail.", "The rest of the states lies in shells that aren't named, such as most elements' outer s, or in no orbital, as between the atoms. Most metals' empty p shells aren't projected on, so their neighbours' counts and shares take in part of that weight.", "These states are calculated without spin–orbit coupling, which would split Pt 5d."], "structure": {"cell": {"a": 3.841, "c": 4.422}, "sites": [["Nb", "2e", 0, 0.5, 0.5], ["Pt", "1a", 0, 0, 0], ["Al", "1c", 0.5, 0.5, 0]], "relaxed_in": "r²SCAN", "starting_structure": "a calculated one from the Alexandria database"}, "values": {"filled_shells": {"Nb 4d": {"electrons_per_atom": 4.3, "centre_eV": -2.32, "lower_mark_eV": -5.2, "upper_mark_eV": -0.4}, "Pt 5d": {"electrons_per_atom": 8.9, "centre_eV": -3.96, "lower_mark_eV": -5.2, "upper_mark_eV": -1.8}, "Al 3p": {"electrons_per_atom": 2.3, "centre_eV": -3.29, "lower_mark_eV": -6.2, "upper_mark_eV": -0.8}}, "states_at_the_fermi_level_per_eV_per_atom": 0.67, "mean_states_per_eV_per_atom_in_ranges_from_the_fermi_level": {"−1.5 to 0 eV": 0.76, "−0.3 to 0 eV": 0.75, "0 to 0.3 eV": 0.71, "0 to 1.5 eV": 0.49}, "shares_at_the_fermi_level_percent": {"Nb 4d": 69, "Pt 5d": 13, "Al 3p": 6, "the rest": 11}, "states_at_the_fermi_level_per_eV_per_atom_of_its_element": {"Nb 4d": 0.93, "Pt 5d": 0.36, "Al 3p": 0.17}}, "ground_state": {"method": "r²SCAN", "program": "our DFT code", "energy_above_hull_meV_per_atom": 80, "magnetic_order": "none"}, "notes_on_the_results": {"notes": ["Within 1.5 eV of the Fermi level the density of states, per eV and atom and averaged over about 0.1 eV, is highest (1.05) at the lower end of that range. Within 1.5 eV of the Fermi level it is lowest (0.36) at +0.65 eV."]}, "run_times": {"this_property": ["Our DFT code, r²SCAN single point with density of states (4 atoms, 648 k-points, 4,335-point k-mesh for the density of states): 15 s on 4 vCPUs (AMD EPYC)."]}}